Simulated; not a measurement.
{"material": "amorphous Ta₅₉Al₄₁ oxide", "nominal_atomic_percent": {"Al": 13.27, "O": 67.64, "Ta": 19.09}, "how_its_cells_were_made": "The learned potential PET-MAD-S 1.6 cooled 6 melts of about 99 atoms (starting temperature 3800 to 4400 K) at 85 to 97 K/ps, with its pressure corrected to DFT's, to 45% of their starting temperature, and then to 300 K in a few ps. VASP, in r²SCAN+rVV10 without spin, then relaxed each glass's atoms and volume at 0 K. Springs kept the hot anions from pairing. So fast a quench leaves more disorder than a real glass has, and the composition may really crystallise or unmix.", "cell": "Number 4 of 6. One cell's values scatter about the glass's.", "atoms_in_the_cell": {"Al": 13, "O": 67, "Ta": 19}, "structure": {"method": "A learned potential's quench, last relaxed in r²SCAN+rVV10 by our DFT code.", "cubic_cell_side_angstrom": 10.828, "positions_angstrom": {"Al": [[7.5, 3.48, 3.72], [8.15, 4.78, 8.18], [1.15, 6.5, 4.36], [10.53, 9.9, 2.31], [5.64, 5.93, 9.74], [3.47, 6.87, 2.38], [5.2, 2.39, 2.0], [4.8, 9.04, 5.31], [2.55, 1.78, 7.02], [3.57, 4.15, 0.28], [9.91, 8.12, 5.68], [10.3, 2.59, 7.6], [9.05, 3.48, 1.26]], "O": [[1.02, 2.96, 3.2], [8.62, 5.16, 6.55], [6.04, 1.18, 1.15], [4.75, 2.45, 6.45], [6.32, 3.75, 2.28], [0.86, 5.09, 5.35], [2.86, 6.53, 3.98], [5.82, 10.52, 5.67], [3.61, 3.08, 1.74], [6.35, 2.03, 8.35], [4.91, 1.7, 3.62], [10.06, 7.44, 7.35], [3.13, 8.09, 8.93], [5.02, 6.16, 2.89], [7.69, 10.83, 3.29], [5.69, 8.77, 3.79], [2.76, 5.75, 1.19], [0.02, 9.24, 9.29], [2.37, 6.3, 7.19], [8.32, 5.13, 1.38], [4.4, 9.04, 7.1], [3.21, 9.53, 4.63], [6.47, 7.01, 0.24], [2.71, 10.46, 10.34], [1.86, 10.01, 7.2], [10.05, 2.78, 5.88], [2.74, 0.63, 2.41], [8.99, 4.53, 3.66], [5.19, 5.02, 0.4], [0.84, 6.34, 9.61], [10.33, 9.88, 6.28], [8.37, 8.43, 9.5], [3.99, 5.45, 9.02], [9.48, 8.49, 2.66], [5.31, 9.76, 9.7], [8.89, 5.86, 9.3], [3.49, 3.88, 4.4], [4.74, 7.23, 5.65], [1.07, 9.2, 1.48], [8.28, 8.62, 5.12], [0.58, 6.08, 2.62], [8.4, 2.36, 2.48], [2.29, 1.3, 5.3], [4.34, 3.04, 9.86], [10.64, 4.04, 0.88], [7.52, 6.98, 2.8], [4.75, 5.08, 6.76], [0.9, 8.15, 5.1], [8.32, 2.39, 0.05], [3.74, 8.45, 1.67], [0.3, 4.18, 7.88], [0.45, 10.51, 3.77], [9.67, 0.13, 1.27], [3.63, 0.82, 8.0], [8.83, 3.18, 8.44], [0.9, 1.5, 7.79], [2.86, 3.43, 7.67], [9.92, 6.67, 4.49], [5.79, 7.29, 8.63], [7.19, 9.36, 1.35], [6.47, 4.64, 8.76], [1.97, 4.24, 10.29], [10.19, 6.85, 0.68], [7.39, 2.3, 5.04], [7.63, 10.82, 10.22], [6.3, 4.68, 4.54], [9.38, 0.84, 8.18]], "Ta": [[4.89, 3.48, 8.17], [2.71, 9.96, 1.3], [7.86, 0.66, 1.49], [1.87, 4.96, 8.41], [6.83, 8.87, 10.39], [2.61, 2.35, 3.52], [9.46, 6.55, 2.52], [3.7, 9.92, 8.71], [6.44, 5.64, 1.74], [7.46, 8.93, 3.5], [4.61, 5.35, 4.85], [5.78, 1.46, 5.25], [0.88, 5.53, 0.65], [9.92, 4.55, 5.36], [7.91, 1.59, 9.21], [9.97, 7.35, 9.17], [4.16, 7.08, 7.58], [1.55, 10.0, 5.18], [0.1, 10.45, 7.92]]}}, "density": {"method": "The volume that VASP's r²SCAN+rVV10 gave after the learned potential's quench.", "known_error": "It was 4% from the measured density (root mean square) in 45 oxide glasses and dense films.", "g_per_cm3": 6.36}, "thermal_conductivity": {"method": "Calculated by the harmonic theory of Allen and Feldman, in r²SCAN+rVV10 without spin, by our plane-wave PAW DFT code. That relaxed the cell's atoms again at its volume, to 0.003 eV/Å, and found its force constants by perturbation theory, at 500 eV and Γ. They were interpolated to 4×4×4 wavevectors, with the long-ranged forces of the Born charges. A mode's diffusivity sums its couplings to the others by the heat flux, and we gave that sum's delta function a Gaussian's standard deviation of 1.3 meV, which is four spacings of the lower half of the modes. The modes have Bose–Einstein statistics, and the structure is frozen at every temperature. Anharmonicity, the long free paths of sound waves, any electrons' heat and a film's interfaces are left out.", "known_error": "It usually reads low, and it failed its check on films. For about 55 bulk oxide glasses at room temperature, it gave a median 0.8 of the measured value, and 0.65 to 1.1 for eight in ten. About a quarter of those were measured as diffusivities, which we multiplied by our own heat capacities. For 19 oxide and nitride films the median was 0.8 too, but that range was 0.5 to 1.6, and it predicted the changes between one laboratory's films no better than assuming none. In–Zn and In–Ga–Zn oxides read 0.45 to 0.75, and no oxide of Hf or Zr could be checked. Other temperatures are nearly unchecked, and the cold values can be much lower still, as Si₃N₄'s was at 100 K.", "at_300_k_w_per_m_k": 0.697, "along_x_y_and_z_at_300_k_w_per_m_k": [0.7, 0.718, 0.674], "by_temperature_w_per_m_k": {"100 K": 0.336, "150 K": 0.467, "200 K": 0.565, "250 K": 0.64, "300 K": 0.697, "400 K": 0.774, "500 K": 0.82, "600 K": 0.849}}, "dielectric_response": {"method": "Perturbation theory in r²SCAN+rVV10 by our DFT code, on a shifted 2×2×2 mesh, with the ions' part from the harmonic modes at Γ. One soft mode can dominate that part in a cell.", "known_error": "These weren't themselves checked against measurements. In 356 oxide cells both constants were a median 2% above those of a method in VASP, whose static constant erred by about 25% against measured oxides. That one was 1.6 to 1.8 times too high for five of nine films with much La or Zr, and only 0.4 to 0.6 of the four highest measured constants, those of Nb₂O₅, SrTa₂O₆, LaLuO₃ and a bismuth borate.", "electronic_dielectric_constant": 3.68, "static_dielectric_constant": 13.3, "mean_born_charges_e": {"Al": 3.2, "O": -2.16, "Ta": 5.44}}, "run_times": ["r²SCAN+rVV10 relaxation, perturbation theory with a field and Allen–Feldman sums in our DFT code (99 atoms): 422 s on 16 vCPUs (AMD EPYC)."]}